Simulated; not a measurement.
{"subject": "Segregation of P in place of Si to the (101) twin boundary of NiSi (MnP type)", "series": ["Guests in place of Si at the (101) twin boundary of NiSi (MnP type), in which the guest changes", "P in place of Si at the grain boundaries of NiSi (MnP type), in which the boundary changes"], "method": "Plane-wave PAW r²SCAN, at a cutoff of 480 eV, with no spin–orbit coupling, zero-point energy or entropy. The periodic cell has 224 sites and one guest for every 1.01 nm² of the boundary, 10.1 Å from its images. Its size is fixed, and its second boundary, whose atoms are held, is 13.3 Å away. The learned potential PET-MAD proposed forms at the boundary from 50 starts. r²SCAN relaxed 7 of those forms, mostly the likeliest to be lowest. The perfect crystal, in a cell of 96 sites, was searched likewise. Throughout, the perfect crystal included, the guest replaces one Si atom. It may prefer another sort of site, which isn't compared here. The boundary has more symmetry than the whole cell, so some of the forms that were relaxed may be near copies. Only the lowest of any that match is listed. A guest beside a vacancy wasn't tried, and a large one may lie lower there. Relaxations ran to 0.015 eV/Å, looser than the program's default, on 4 k-points with a Gaussian smearing of 0.25 eV. Each energy is a single point on 21 k-points, at a smearing of 0.15 eV, with a search for lower electronic states, extrapolated to no smearing. In those the program solves a few k-points and interpolates to the rest, which isn't its default, and the search's trials take a coarser mesh. The other cells' meshes are about as dense. The other methods are such single points on r²SCAN's lowest structures, scaled to their own volume of NiSi: PBEsol (360 eV, lengths × 0.9978) and RPBE (360 eV, lengths × 1.0162). Neighbours are an element's atoms up to 1.25 times as far as its nearest. A segregation energy is a form's energy less that of the guest's lowest form in the perfect crystal, so a negative one means that the boundary binds it. Whether the guest would dissolve or precipitate isn't tested.", "known_errors": "In our tests on 6 cases in conducting compounds, twice the area moved the lowest segregation energy by 0.03 eV on average (3% of the mean size, and at most 0.05 eV), and the change in the work of separation by 0.02 eV on average (2% of the mean size, and at most 0.03 eV). Harder searches on other potentials found a form over 0.05 eV lower, in the bulk or at the boundary, in 1 of 20 random cases, and on the faces in 1 of 20. The wider cells were of NiAl, RuAl and TiN, the searches were in those, ZrN and TaN, and neither had a silicide or an antisite.", "lab_check": "Too few measurements could be compared to pass or fail our segregation energies in conducting compounds. Against the only one, a loosely measured free energy in NiAl, r²SCAN bound the guest too strongly, by 438% of the measured size.", "clean_boundary": {"method": "r²SCAN", "crystal": "MnP type", "disorientation_deg": 85.01, "energy_J_m2": 0.573, "excess_volume_A": 0.15, "work_of_separation_J_m2": 3.5, "roomiest_hole_radius_A": 2.06, "roomiest_hole_radius_in_the_bulk_A": 1.93, "repeat_in_coincidence_cells": 2, "found_by": "A search of 978 trials on interatomic potentials, ranked by the learned PET-MAD, varied the grains' slide, the boundary's number of atoms and its repeat, at the crystal's composition. r²SCAN relaxed the lowest candidates, and this is the lowest of those that ended soundly, or the simplest that ties with it."}, "in_the_perfect_crystal": [{"form": "in place of Si", "r²SCAN": {"site_without_the_guest": {"neighbours": "6 Ni at a mean 2.34 Å and 4 Si at a mean 2.91 Å", "Voronoi_volume_A3": 12.3}, "guest_to_neighbours_A": {"Ni": [2.2, 2.27, 2.27, 2.31, 2.36, 2.37], "Si": [2.67, 2.67, 3.19, 3.23, 3.31, 3.31]}, "guest_Voronoi_volume_A3": 12.0, "largest_move_of_the_host_A": 0.07, "guest_Bader_charge_e": -0.34}}], "at_the_boundary": [{"form": "in place of Si, 3.3 Å from the plane (the tightest site)", "r²SCAN": {"site_without_the_guest": {"neighbours": "6 Ni at a mean 2.31 Å and 6 Si at a mean 3.03 Å", "Voronoi_volume_A3": 12.0}, "guest_to_neighbours_A": {"Ni": [2.18, 2.21, 2.21, 2.31, 2.36, 2.36], "Si": [2.66, 2.66, 3.17, 3.25, 3.29, 3.3]}, "guest_Voronoi_volume_A3": 11.7, "largest_move_of_the_host_A": 0.05, "guest_Bader_charge_e": -0.36, "segregation_energy_eV": -0.2}}, {"form": "in place of Si, 2.6 Å from the plane", "r²SCAN": {"site_without_the_guest": {"neighbours": "6 Ni at a mean 2.32 Å and 5 Si at a mean 2.94 Å", "Voronoi_volume_A3": 12.1}, "guest_to_neighbours_A": {"Ni": [2.19, 2.27, 2.27, 2.28, 2.32, 2.33], "Si": [2.66, 2.67, 3.17, 3.21, 3.21]}, "guest_Voronoi_volume_A3": 11.7, "largest_move_of_the_host_A": 0.13, "guest_Bader_charge_e": -0.34, "segregation_energy_eV": -0.2}}, {"form": "in place of Si, 0.3 Å from the plane", "r²SCAN": {"site_without_the_guest": {"neighbours": "7 Ni at a mean 2.35 Å and 9 Si at a mean 3.25 Å", "Voronoi_volume_A3": 12.1}, "guest_to_neighbours_A": {"Ni": [2.19, 2.25, 2.25, 2.35, 2.36, 2.37, 2.38], "Si": [2.96, 2.99, 2.99, 3.4, 3.4, 3.42, 3.43, 3.47, 3.47]}, "guest_Voronoi_volume_A3": 11.6, "largest_move_of_the_host_A": 0.07, "guest_Bader_charge_e": -0.3, "segregation_energy_eV": -0.17}}, {"form": "in place of Si, 0.2 Å from the plane (the roomiest site)", "r²SCAN": {"site_without_the_guest": {"neighbours": "5 Ni at a mean 2.33 Å and 5 Si at a mean 2.96 Å", "Voronoi_volume_A3": 13.5}, "guest_to_neighbours_A": {"Ni": [2.19, 2.28, 2.28, 2.3, 2.3], "Si": [2.71, 2.71, 3.22, 3.22, 3.23, 3.37, 3.37]}, "guest_Voronoi_volume_A3": 12.9, "largest_move_of_the_host_A": 0.13, "guest_Bader_charge_e": -0.25, "segregation_energy_eV": -0.06}}, {"form": "in place of Si, 1.8 Å from the plane", "r²SCAN": {"site_without_the_guest": {"neighbours": "5 Ni at a mean 2.34 Å and 5 Si at a mean 2.83 Å", "Voronoi_volume_A3": 13.4}, "guest_to_neighbours_A": {"Ni": [2.24, 2.25, 2.26, 2.29, 2.41], "Si": [2.68, 2.73, 2.74, 3.02, 3.23, 3.33, 3.35]}, "guest_Voronoi_volume_A3": 13.1, "largest_move_of_the_host_A": 0.08, "guest_Bader_charge_e": -0.29, "segregation_energy_eV": -0.05}}], "lowest_form": {"segregation_energy_eV": {"r²SCAN": -0.2, "PBEsol": -0.21, "RPBE": -0.19}, "agreement": "The methods agree on the sign. In r²SCAN, PBEsol and RPBE the boundary binds the guest. They span 0.02 eV, or 10% of the largest."}, "cohesion": {"method": "The cell is parted at the weakest cut that was found for the clean boundary (others may be as weak) by 13 Å of vacuum, with a dipole correction, and relaxed. The change in the work of separation is the guest's energy on the faces less that in its lowest form at the boundary (Rice and Wang's measure), so a positive one strengthens it and a negative one embrittles it. This is ideal brittle parting, with no plasticity, and it matters only as far as the guest gathers there. r²SCAN relaxed 6 of the potential's forms on the faces.", "lab_check": "Too few measurements could be compared to pass or fail our changes to cohesion in conducting compounds. r²SCAN had the right sign for 0 of 2 guests that mechanical tests find to strengthen NiAl's boundaries, or for 2 of 2 with the guest left where the cut finds it. No other compound was checked.", "doubts": ["Some of these results are doubtful; see the notes after them."], "with_the_guest_in_its_lowest_form_on_or_just_under_either_face": {"form": "in place of Si, in the outermost plane of a face that ends in Ni and Si", "r²SCAN": {"site_without_the_guest": {"neighbours": "5 Ni at a mean 2.30 Å"}, "guest_to_neighbours_A": {"Ni": [2.22, 2.23, 2.25, 2.26, 2.34]}, "largest_move_of_the_host_A": 0.65, "guest_Bader_charge_e": -0.47, "change_in_work_function_eV": 0.03, "segregation_energy_eV": -1.11}, "change_in_work_of_separation_eV_per_guest": {"r²SCAN": -0.91, "PBEsol": -0.76, "RPBE": -0.88}, "at_this_coverage": {"r²SCAN": {"J_m2": -0.14, "percent_of_the_clean_work": -4.1}}, "agreement": "The methods agree on the sign. In r²SCAN, PBEsol and RPBE it lowers the work of separation of the boundary. They span 0.15 eV, or 16% of the largest."}, "with_the_guest_left_where_that_cut_finds_it": "That cut misses the guest, which stays 1.4 Å under a face.", "notes_on_the_results": {"doubts": ["So its faces are metastable, and the value of a guest that disturbs them is unsure by up to about 1.3 eV."]}}, "structure": {"about": "The lowest form at the boundary, relaxed in r²SCAN, in Å, from the guest outwards. The boundary is normal to z.", "cell": [[6.689, 7.559, 0.0], [-6.689, 7.559, 0.0], [0.0, 0.0, 26.658]], "atoms": "P 0.00 0.00 0.00; Ni 0.00 0.03 -2.18; Ni 1.50 0.26 1.60; Ni -1.50 0.26 1.60; Ni 0.00 -2.17 -0.79; Ni 1.65 1.53 -0.69; Ni -1.65 1.54 -0.69; Si 1.69 -1.92 0.75; Si -1.69 -1.92 0.75; Si 0.00 3.13 -0.49; Si 0.00 -0.74 3.16; Si -1.69 -1.55 -2.37; Si 1.68 -1.55 -2.38; Si 3.35 0.04 0.14; Si -3.36 0.05 0.14; Si 1.66 2.59 1.52; Si -1.66 2.59 1.52; Ni 0.00 -3.36 1.55; Si -1.68 1.55 -2.96; Si 1.68 1.55 -2.97; Ni 3.34 0.04 -2.17; Ni -3.35 0.04 -2.17; Ni 3.34 -2.17 -0.81; Ni -3.34 -2.17 -0.81; Ni 1.93 -1.98 2.99; Ni -1.94 -1.98 2.98; Si 0.00 -0.99 -4.31; Si 0.00 -4.44 -0.50; Si 3.32 -0.05 3.00; Si -3.33 -0.05 3.00; Ni 0.00 4.21 1.56; Ni 1.92 1.79 3.67; Ni -1.92 1.79 3.67; Si 3.34 3.10 -0.55; Si -3.34 3.10 -0.55; Ni 1.66 3.75 -2.13; Ni -1.67 3.75 -2.12; Ni -1.67 -3.80 -2.12; Ni 1.67 -3.81 -2.13; Si 0.00 3.06 3.54; Ni -0.01 1.27 -4.54; Ni 3.35 -3.41 1.42; Ni -3.36 -3.41 1.42; Si 0.00 3.47 -3.70; Ni 0.00 0.41 5.12; Ni 5.02 1.55 -0.70; Ni -5.02 1.55 -0.70; Ni 5.14 0.27 1.63; Ni -5.15 0.27 1.63; Si 5.01 -1.89 0.75; Si -5.01 -1.89 0.75; Ni -1.68 -2.58 -4.46; Ni 0.00 5.37 -0.81; Ni 1.68 -2.57 -4.50; Si 1.66 -4.97 1.51; Si -1.67 -4.97 1.51; Si 0.00 -4.09 -3.70; Si 3.35 -0.98 -4.31; Si -3.35 -0.98 -4.31; Si 1.67 -1.20 5.16; Si -1.67 -1.20 5.16; Si 0.00 -4.51 3.53; Si 5.01 -1.54 -2.35; Si -5.02 -1.55 -2.36; Ni -3.34 1.28 -4.54; Ni 3.35 1.28 -4.54; Ni 4.74 -1.97 2.99; Ni -4.75 -1.97 2.99; Si 5.01 1.55 -2.97; Si -5.01 1.55 -2.97; Si 3.34 3.48 -3.70; Si -3.35 3.48 -3.70; Ni 1.67 -0.37 -5.86; Ni -1.67 -0.33 -5.86; Si 3.34 3.72 3.63; Si -3.34 3.72 3.63; Ni 3.34 0.36 5.22; Ni -3.34 0.36 5.22; Ni 4.75 1.80 3.67; Ni -4.75 1.80 3.67; Ni 1.54 -3.52 5.03; Ni -1.55 -3.52 5.03; Si 1.68 1.88 5.91; Si -1.68 1.88 5.91; Si 1.67 1.92 -6.11; Ni 1.54 4.05 5.03; Ni -1.54 4.05 5.03; Si -1.67 1.92 -6.17; Ni -1.67 4.98 -4.46; Ni 0.00 3.48 -5.97; Ni 1.67 4.99 -4.50; Si 0.00 -0.68 7.17; Ni 0.00 -4.07 -5.97; Si 5.02 -1.20 5.15; Si -5.02 -1.20 5.15; Si -1.67 -2.54 -6.68; Si 0.00 -0.64 -7.41; Si 1.67 -2.57 -6.81; Si 0.00 6.82 3.12; Si 0.00 -7.55 0.01; Ni 0.00 1.57 7.46; Si 0.00 -3.78 6.64; Si 0.00 3.78 6.65; Ni 3.34 3.48 -5.97; Ni -3.35 3.48 -5.97; Ni -5.02 -0.37 -5.86; Ni 5.02 -0.33 -5.87; Ni -0.01 -6.29 -4.54; Ni 0.00 -7.51 -2.21; Si 0.00 6.57 -4.32; Ni -1.68 -2.24 7.36; Ni 1.68 -2.24 7.36; Si 5.01 1.87 5.91; Si -5.01 1.88 5.91; Si 3.34 -0.68 7.21; Si -3.35 -0.68 7.21; Si 3.34 -0.64 -7.41; Si -3.35 -0.64 -7.41; Si 3.34 -3.75 6.52; Si -3.35 -3.75 6.52; Ni 1.67 0.88 -8.09; Ni 3.34 1.61 7.47; Ni -3.35 1.61 7.47; Ni -1.67 0.83 -8.22; Si 1.67 -5.64 -6.12; Si -1.68 -5.64 -6.17; Si -1.67 5.02 -6.68; Si -0.01 2.44 -8.18; Si 1.67 4.99 -6.81; Ni -0.13 -2.80 -8.30; Ni 0.00 -7.15 5.10; Ni -1.67 -0.03 8.79; Ni 1.67 -0.03 8.79; Si -3.34 2.44 -8.18; Si 3.35 2.44 -8.18; Ni 1.68 5.32 7.36; Ni -1.68 5.32 7.36; Ni -3.22 -2.80 -8.30; Ni 3.47 -2.80 -8.30; Si -1.68 2.24 9.01; Si 1.67 2.23 9.02; Ni -5.02 0.88 -8.09; Ni 0.00 -5.99 7.46; Ni -0.13 4.76 -8.30; Ni 0.00 -3.74 8.87; Si -0.01 -5.12 -8.18; Ni 0.00 3.82 8.87; Ni 5.02 0.83 -8.22; Ni 0.26 -0.55 -9.65; Si 0.00 6.88 7.16; Si -1.68 -2.23 9.62; Si 1.67 -2.24 9.63; Si -1.67 -1.81 -9.79; Ni 5.02 -0.03 8.78; Ni -5.02 -0.03 8.79; Si 0.00 6.92 -7.42; Si 1.67 -2.48 -9.70; Ni 3.08 -0.56 -9.65; Ni 3.34 -3.74 8.83; Ni -3.35 -3.74 8.83; Ni -3.61 -0.55 -9.65; Si 0.00 -0.31 10.36; Si 1.67 1.30 -10.30; Si -1.67 1.97 -10.21; Si -1.68 -5.32 9.01; Si 1.67 -5.33 9.02; Ni 0.26 3.22 -10.34; Si 3.34 -0.30 10.36; Si -3.35 -0.30 10.36; Si 1.67 5.08 -9.70; Si -1.68 5.33 9.62; Si 1.67 5.32 9.63; Si 5.02 -1.81 -9.79; Ni 0.26 -4.33 -10.34; Ni 3.08 3.22 -10.34; Ni -1.67 1.20 11.11; Si 0.00 2.78 10.98; Ni 1.67 1.20 11.15; Ni -3.61 3.22 -10.34; Ni -0.01 -2.51 11.20; Si -5.02 1.30 -10.30; Ni -0.13 0.98 -11.70; Si -1.67 -5.59 -10.21; Si 3.34 2.79 10.96; Si -3.35 2.79 10.96; Si -0.01 -1.34 -11.82; Ni 0.26 7.00 -9.65; Ni -3.34 -2.51 11.20; Ni 3.35 -2.51 11.20; Si 0.00 -4.77 10.98; Ni -3.22 0.98 -11.70; Ni 3.47 0.98 -11.70; Ni 5.02 1.20 11.11; Ni -1.67 -2.95 -11.78; Ni -0.01 5.05 11.20; Ni -5.02 1.20 11.15; Si -3.34 -1.34 -11.82; Si 3.35 -1.34 -11.82; Ni 1.67 -2.90 -11.91; Ni 0.00 -0.30 12.63; Si 0.00 7.25 10.36; Ni -1.67 4.61 -11.78; Ni 1.67 4.66 -11.91; Si 0.00 3.14 -12.58; Si 1.67 -1.86 12.77; Ni 3.34 -0.30 12.63; Ni -3.35 -0.30 12.63; Si -1.67 -1.86 12.83; Ni 1.67 3.41 12.52; Ni -1.67 3.45 12.52; Ni -1.67 -4.11 12.52; Ni 1.67 -4.15 12.52; Si 0.00 -4.42 -12.58; Si 1.67 1.21 -13.19; Si -0.01 6.22 -11.82; Si 3.34 3.14 -12.58; Si -3.35 3.14 -12.58; Ni -0.13 -6.58 -11.70; Si -1.67 1.24 -13.32; Si -5.02 -1.86 12.77; Si 5.02 -1.86 12.83; Si -5.02 1.21 -13.19; Si 5.02 1.24 -13.32; Ni 0.00 7.26 12.63"}, "run_times": ["relaxations with the learned potential PET-MAD, which propose the guest's sites, 3 runs (96 to 224 atoms): 70 to 440 s each on 16 vCPUs (AMD EPYC, Intel Xeon).", "r²SCAN relaxation, 2 runs (96 atoms): 98 to 170 s each on 8 vCPUs (AMD EPYC).", "r²SCAN single point, with a search for lower electronic states, in the DFT code, 2 runs (96 atoms): 336 to 446 s each on 8 vCPUs (AMD EPYC).", "PBEsol stresses of the perfect crystal, for its lattice, in the DFT code (8 atoms): 54 s on 16 vCPUs (AMD EPYC).", "PBEsol single point, with a search for lower electronic states, in the DFT code, 2 runs (96 atoms): 165 to 183 s each on 8 vCPUs (AMD EPYC).", "RPBE stresses of the perfect crystal, for its lattice, in the DFT code (8 atoms): 49 s on 16 vCPUs (AMD EPYC).", "RPBE single point, with a search for lower electronic states, in the DFT code, 2 runs (96 atoms): 156 to 180 s each on 8 vCPUs (AMD EPYC).", "r²SCAN relaxation, 6 runs (224 atoms): 14 to 33 s each on one H200.", "r²SCAN relaxation, 12 runs (224 atoms): 127 to 505 s each on 16 vCPUs (AMD EPYC, Intel Xeon).", "r²SCAN single point, with a search for lower electronic states, in the DFT code, 11 runs (224 atoms): 47 to 81 s each on one H200.", "PBEsol single point, with a search for lower electronic states, in the DFT code, 3 runs (224 atoms): 26 to 38 s each on one H200.", "PBEsol single point, with a search for lower electronic states, in the DFT code, 2 runs (224 atoms): 30 to 38 s each on one H100.", "RPBE single point, with a search for lower electronic states, in the DFT code, 5 runs (224 atoms): 25 to 40 s each on one H200.", "r²SCAN relaxation (224 atoms): 20 s on one H100."]}